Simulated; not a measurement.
{"material": "amorphous Si₀.₈Ta₀.₂O₂.₁ on InGaAs₂", "family": "amorphous insulators on silicon, germanium and other cubic channels", "design": {"channel": "InGaAs2", "host": "Si", "guest": "Ta", "share": 0.2, "nitrogen": 0}, "what": "band alignment of amorphous Si₀.₈Ta₀.₂O₂.₁ and InGaAs₂(001), as the mean of 10 stacks", "method": "A stack is periodic, with two abrupt interfaces on InGaAs₂(001), and has no native oxide, interlayer, hydrogen or fixed charge. Both of the channel's faces end in Ga and In. The insulator has just enough extra anions to take the electrons of the faces' cut bonds. The channel is an unstrained, ordered cell of eight atoms, and not a random alloy. The insulator was melted and quenched between the faces by the learned potential PET-MAD, with every mass set to 25 u, under restraints that keep the channel whole, its back bonds free of anions, the anions apart and the film unpolarised. Then r²SCAN relaxed it for up to about eight steps at one k-point, with the channel's inner planes held, and lined up the two sides by the potentials at their atoms. The insulator's edges are medians over 6 cells of the glass alone, which PET-MAD quenched and r²SCAN relaxed. They are from PBE0 with 1/ε∞ of exact exchange, in one snapshot of PET-MAD's zero-point and 300 K vibrations. The channel's edges are HSE06's at r²SCAN's lattice, with the valence edge raised as spin–orbit coupling raises r²SCAN's. The code is our DFT code, but for the channel's lattice and spin–orbit shift and the glass's ε∞, which are VASP's. The optical permittivity is from r²SCAN in VASP.", "check_against_measurements": {"summary": "This method failed its check, against internal photoemission from one group on 12 channels and photoemission from seven groups on silicon. Between channels, a change in the insulator's conduction edge over the channel's valence edge was 0.68 eV off (root mean square), where 0.5 was allowed and predicting no change gives 0.70. A change of insulator was 0.69 eV off for electrons, against 0.64, and 0.87 for holes, against 0.92. Without silica, both were about twice as far off as predicting no change. Against internal photoemission, the conduction edges of insulators other than silica lay 0.5 eV too low on silicon, on average, and 0.5 eV too high on germanium. Barriers for holes were 0.7 eV too high on average, and Al₂O₃'s and HfO₂'s on silicon 0.9 to 2.3 eV too high. Nine of the alloy channels weren't compared, SiGe among them. The channel's gap, which the barrier for electrons subtracts, is unchecked, as are the density, the permittivity and the bonds.", "properties": {}}, "caveats": ["The potential feels no long-range field, and it sets where the ions near the interface end up, and so the interface's dipole. Melting eight pairs again in r²SCAN moved their mean barriers by up to 0.7 eV, and the standard errors leave that out.", "A stack has a gap if r²SCAN gives it over 0.3 eV at its one k-point. The others are averaged in, and the mean is unsound if they are the majority.", "By our own rule, a cell is partly crystallised if its cations' strongest Bragg peak is over half a perfect crystal's. Glassy ones have 0.15 to 0.4 of it, and some lie between.", "The hybrid's gaps of these glasses can miss those of real films by about 2 eV either way. Silica's is 9.9 eV against a measured 8.9 (Afanas'ev and Stesmans, 2000)."], "percent_of_stacks_with_a_gap": 100.0, "channel_gap_ev": 0.52, "values": {"electron_barrier_ev": 3.354, "hole_barrier_ev": 4.369, "insulator_gap_ev": 8.244, "density_g_cm3": 3.264, "optical_permittivity": 2.46}, "standard_errors_of_sampling": {"electron_barrier_ev": 0.19, "hole_barrier_ev": 0.202, "insulator_gap_ev": 0.117, "density_g_cm3": 0.043, "optical_permittivity": 0.027}, "standard_deviation_between_stacks_ev": 0.578, "with_the_glass_edges_from": {"r2scan": {"electron_barrier_ev": 2.149, "hole_barrier_ev": 2.256}, "hse06": {"electron_barrier_ev": 2.527, "hole_barrier_ev": 3.086}, "dielectric_dependent_pbe0_at_rest": {"electron_barrier_ev": 3.455, "hole_barrier_ev": 4.574}}, "partly_crystallised_but_counted_with_the_rest": {"stacks": "0 of 10", "cells_of_the_glass": "0 of 6"}, "definitions": "The barrier for holes is the channel's valence edge less the insulator's, and that for electrons is the insulator's conduction edge less the channel's. By our own rule, the glass's valence edge passes over one filled level for every 20 anions, which in oxides usually puts it 0.2 to 0.7 eV under the highest, and with nitrogen can put it further. Its conduction edge passes over up to as many empty levels that are spread over fewer than ten atoms.", "run_times": ["r²SCAN and HSE06 on the channel's crystal in our DFT code (8 atoms): 279 s on 16 vCPUs (AMD EPYC).", "melt, quench and vibrations of the glass with PET-MAD, 6 runs (124 atoms): 1,035 to 2,204 s each on 4 vCPUs (AMD EPYC, Intel Xeon).", "r²SCAN relaxation of the glass in our DFT code, 6 runs (124 atoms): 179 to 843 s each on 16 vCPUs (AMD EPYC).", "levels of the glass in our DFT code, once with HSE06 and twice with dielectric-dependent PBE0, 6 runs (124 atoms): 319 to 1,192 s each on 16 vCPUs (AMD EPYC, Intel Xeon).", "melt and quench of the insulator on the channel with PET-MAD, 10 runs (255 atoms): 562 to 2,476 s each on 16 vCPUs (AMD EPYC, Intel Xeon).", "r²SCAN relaxation of the stack in our DFT code, 10 runs (255 atoms): 266 to 487 s each on 16 vCPUs (AMD EPYC, Intel Xeon)."]}